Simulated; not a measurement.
{"formula": "ZnSnAs2", "space_group": "I-42d", "property": "an insulator's band gap by Slater's half-occupation idea, a semilocal stand-in for GW", "method": {"name": "the DFT-1/2 method, starting from the crystal as relaxed in r²SCAN+rVV10", "program": "VASP 6.6.1; Quantum ESPRESSO 7.5 for the free atoms' tabulated potentials", "run_in": "PBEsol-1/2", "in_general": "Ferreira, Marques and Teles's method (2008) adds to PBEsol the change in an atom's potential on losing half an electron, cut off to give the widest gap. It is self-consistent, without spin–orbit coupling. Against Tran and Blaha's measured gaps (2017), ours average 0.3 eV too wide for 32 semiconductors (at worst 1.0), and too narrow for five wide-gap oxides (0.5), seven wide-gap halides (1.0), and copper(I) oxide and halides (0.9). Quantum ESPRESSO's atomic code gives that change in the potential, and VASP the levels. Our own scripts trim the change, add it to the PAW data, choose the shells and radii, and find the band edges.", "caveats": ["Its base functional and its rule for d shells were kept here partly because the alternatives overshot measured gaps further, and this crystal may have been among those compared."]}, "notes": ["In plain PBEsol, the valence top's projection on the atoms' orbitals is 55% As p and 13% As s. Half an electron was taken from As 4p."], "caution": "Some of these results are doubtful; see the notes after them.", "values": {"band_gap_in_PBEsol-1/2_in_eV": 0.73, "excess_of_the_least_direct_gap_over_the_band_gap_in_PBEsol-1/2_in_eV": 0}, "structure": {"cell": {"a": 5.84, "c": 11.715}, "sites": [["Zn", "4a", 0, 0, 0], ["Sn", "4b", 0, 0, 0.5], ["As", "8d", 0.2262, 0.25, 0.125]], "relaxed_in": "r²SCAN+rVV10", "starting_structure": "a measured one from the Crystallography Open Database"}, "notes_on_the_results": {"notes": ["Band gap in PBEsol-1/2, by VASP, on the structure that r²SCAN+rVV10 gave: 0.73 eV, direct, at Γ.", "The radius was scanned on a coarser k-mesh, where plain PBEsol gives no gap. With As 4p's potential cut off at 1.76, 2.06 and 2.41 Å, the gap is 0.54, 0.73 and 0.57 eV, so 2.07 Å was taken, at the peak of a curve through those.", "With the correction, Zn 3d holds 11% of the top on that mesh, short of the quarter from which a shell is corrected. Correcting it too would give 0.90 eV there, in place of 0.73. That threshold is only a convention, and a like crystal may fall on its other side.", "With the correction, the projection is 75% As p and 11% Zn d at the valence top, and 32% Sn s, 31% As s, 18% As p and 18% Zn s at the conduction bottom.", "Band gap in r²SCAN+rVV10 itself, by our DFT code in the ground state: 0.37 eV, direct, at Γ."]}, "run_times": {"this_calculation": ["VASP, PBEsol-1/2 ground state and band-edge search, with the coarser runs that choose the correction (8 atoms, 5×5×5 k-mesh): 3.1 min on 16 vCPUs (AMD EPYC)."]}}